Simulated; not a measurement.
{"material": "amorphous Ge₄₆Sb₁₉As₅Te₃₀", "nominal_atomic_percent": {"As": 5.0, "Ge": 46.0, "Sb": 19.0, "Te": 30.0}, "how_its_cells_were_made": "A learned potential (a NEP) cooled 6 melts of about 100 atoms (starting temperature 1200 K) at 0.7 K/ps, under 0.3 GPa, and another, PET-MAD, annealed them. VASP, in r²SCAN+rVV10 without spin, then relaxed each glass's atoms and volume at 0 K. The melts were cooled under a load, which was chosen to bring six trial glasses near their measured densities. So fast a quench leaves more disorder than a real glass has, and the composition may really crystallise or unmix.", "cell": "Number 4 of 6. One cell's values scatter about the glass's.", "atoms_in_the_cell": {"As": 5, "Ge": 46, "Sb": 19, "Te": 30}, "structure": {"method": "A learned potential's quench, last relaxed in r²SCAN+rVV10 by our DFT code.", "cubic_cell_side_angstrom": 14.256, "positions_angstrom": {"As": [[8.77, 13.45, 0.31], [8.83, 0.82, 4.45], [4.2, 9.2, 6.35], [7.42, 4.95, 11.94], [9.47, 12.49, 11.24]], "Ge": [[11.05, 1.94, 5.45], [11.77, 12.75, 12.1], [12.6, 10.23, 9.41], [9.75, 0.09, 9.46], [7.17, 6.52, 1.45], [0.79, 6.07, 13.14], [0.45, 7.95, 6.41], [1.02, 7.58, 2.47], [13.97, 4.34, 4.65], [3.7, 12.34, 10.89], [2.63, 13.77, 2.36], [1.4, 12.28, 11.82], [14.12, 1.6, 7.87], [4.27, 9.15, 1.88], [2.44, 7.76, 12.29], [7.48, 2.25, 6.84], [3.46, 9.45, 13.76], [9.65, 1.26, 13.65], [6.74, 0.33, 1.12], [13.61, 6.35, 9.83], [8.79, 6.7, 3.46], [14.0, 3.97, 7.02], [5.87, 6.16, 7.55], [2.38, 1.1, 0.21], [13.08, 9.72, 7.05], [9.82, 13.7, 2.55], [2.2, 9.67, 3.02], [1.4, 10.87, 13.84], [5.88, 2.57, 0.21], [2.42, 4.71, 0.1], [4.92, 6.85, 2.57], [12.92, 0.21, 5.53], [8.57, 9.3, 7.18], [11.39, 6.85, 3.88], [2.74, 5.76, 2.28], [13.93, 6.77, 4.39], [6.69, 7.32, 11.93], [13.8, 7.5, 0.51], [1.98, 9.68, 5.48], [7.42, 4.46, 0.08], [1.23, 11.68, 1.93], [13.0, 8.45, 11.05], [5.81, 6.42, 4.96], [6.21, 0.56, 3.67], [1.41, 6.66, 8.35], [13.7, 9.46, 13.3]], "Sb": [[2.01, 3.46, 3.66], [0.16, 11.74, 5.84], [8.7, 12.69, 5.76], [10.44, 3.35, 7.7], [13.59, 12.59, 10.1], [13.91, 4.28, 11.44], [6.4, 9.19, 10.0], [5.4, 11.56, 6.87], [2.41, 4.46, 7.19], [12.1, 5.8, 7.68], [13.15, 11.28, 3.17], [4.58, 1.17, 8.78], [6.13, 10.99, 2.31], [4.61, 12.59, 4.18], [3.77, 2.84, 12.88], [9.92, 10.3, 9.74], [4.01, 7.9, 8.74], [9.82, 4.46, 10.9], [5.35, 10.69, 12.21]], "Te": [[10.38, 8.02, 11.39], [11.61, 4.71, 13.03], [11.69, 10.95, 14.03], [4.32, 6.06, 11.66], [10.89, 9.11, 5.72], [8.43, 6.74, 8.02], [7.28, 14.07, 8.21], [9.32, 3.12, 1.21], [9.67, 11.26, 3.37], [0.62, 2.96, 1.17], [12.17, 0.9, 13.17], [8.43, 1.89, 11.4], [3.16, 12.77, 8.25], [7.72, 4.56, 4.46], [2.06, 2.7, 9.4], [1.01, 0.57, 12.25], [12.49, 14.04, 2.74], [12.11, 2.03, 9.64], [7.3, 8.63, 4.66], [6.35, 3.83, 8.8], [5.11, 0.15, 11.58], [4.95, 1.94, 5.88], [11.13, 12.94, 7.2], [7.44, 8.6, 14.13], [11.32, 7.37, 1.32], [1.39, 0.57, 4.59], [11.73, 3.67, 3.53], [1.9, 9.46, 10.3], [4.93, 2.76, 2.62], [4.82, 12.82, 0.46]]}}, "density": {"method": "The volume that VASP's r²SCAN+rVV10 gave after the learned potential's quench.", "known_error": "It was about 4% under the measured density in 32 chalcogenide glasses and films.", "g_per_cm3": 5.65}, "thermal_conductivity": {"method": "Calculated by the harmonic theory of Allen and Feldman, in r²SCAN+rVV10 without spin, by our plane-wave PAW DFT code. That relaxed the cell's atoms again at its volume, to 0.003 eV/Å, and found its force constants by perturbation theory, at 300 eV and Γ. They were interpolated to 4×4×4 wavevectors. The long-ranged forces of the Born charges are left out in this cell, where the filled and empty levels at that k-point, which may be a defect's, lie within 0.5 eV, and the levels there are smeared by 0.05 eV. A mode's diffusivity sums its couplings to the others by the heat flux, and we gave that sum's delta function a Gaussian's standard deviation of 0.38 meV, which is four spacings of the lower half of the modes. The modes have Bose–Einstein statistics, and the structure is frozen at every temperature. Anharmonicity, the long free paths of sound waves, any electrons' heat and a film's interfaces are left out.", "known_error": "It usually reads low, and it failed its check on changes. For about 35 chalcogenide glasses and films at room temperature, it gave a median of about 0.75 of the measured value, and 0.6 to 1.15 for eight in ten. Most bulk selenides read about 0.7, as did Ge₂Sb₂Te₅, the best-measured film, while one laboratory's films and two Te-rich glasses mostly read high. It followed the changes among bulk Ge–Ga–Se glasses, but among like tellurides it did worse than assuming none. Other temperatures are unchecked, and many such glasses soften or crystallise below 600 K.", "at_300_k_w_per_m_k": 0.183, "along_x_y_and_z_at_300_k_w_per_m_k": [0.182, 0.174, 0.194], "by_temperature_w_per_m_k": {"100 K": 0.167, "150 K": 0.176, "200 K": 0.18, "250 K": 0.182, "300 K": 0.183, "400 K": 0.184, "500 K": 0.185, "600 K": 0.185}}, "run_times": ["r²SCAN+rVV10 relaxation, perturbation theory and Allen–Feldman sums in our DFT code (100 atoms): 855 s on 16 vCPUs (AMD EPYC)."]}